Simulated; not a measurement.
{"formula": "CsRbMnF6", "space_group": "F-43m", "property": "magnetocrystalline anisotropy and orbital moments", "method": {"name": "r²SCAN with spin–orbit coupling, by second variation with a local stand-in for r²SCAN's exchange–correlation kernel in the spins' response", "program": "dft", "known_error": "We haven't tested its orbital moments against measurements."}, "notes": ["These values belong to the calculated collinear order, which may well not be the real one, and another order would have others.", "The crystal and its order are cubic, so to second order in the coupling no direction is favoured. The fourth-order constant that is left isn't calculated.", "Orbital moments are means over a site's atoms, within atomic spheres, in second variation, and positive where parallel to the atom's spin.", "The finest k-mesh has 64 points, with 100 empty bands and a smearing of 0.05 eV.", "The remaining notes are on the crystal's structure and ground state.", "In our tests on five chlorides and bromides, the gap in r²SCAN with a U was up to 1.5 eV too narrow. We have tested no fluoride, whose gap may be several eV too narrow.", "r²SCAN+U can choose the wrong magnetic order, or give one to a crystal that really has none."], "caution": "The crystal's structure or ground state is in some doubt; see the notes after the results.", "structure": {"cell": {"a": 8.745}, "sites": [["Cs", "4a", 0, 0, 0], ["Rb", "4b", 0.5, 0.5, 0.5], ["Mn", "4c", 0.25, 0.25, 0.25], ["F", "24g", 0.0425, 0.25, 0.25]], "relaxed_in": "r²SCAN+U (U = 1.7 eV on Mn)", "starting_structure": "a calculated one from the Materials Project"}, "values": {"anisotropy_constant_MJ_per_m3": null, "spin_magnetisation_T": 0.21, "orbital_moments_μB": {"spins along a": {"Mn": -0.017}}}, "ground_state": {"method": "r²SCAN+U", "program": "dft", "energy_above_hull_meV_per_atom": 7, "magnetic_order": "ferromagnetic", "kind_of_order_is_decided_in_this_method": false}, "notes_on_the_results": {"notes": ["Spin–orbit coupling is added to the collinear state by second variation. In r²SCAN the spin moments within atomic spheres are Mn 2.44 μB. This calculation leaves out the U, so its moments and gap differ from the ground state's. Without spin–orbit coupling, and on a rough k-mesh, the gap is about 3.7 eV.", "The remaining notes are on the crystal's structure and ground state.", "The magnetic order is undecided, since the lowest states are too close to rank with confidence.", "The gap depends on the order: in r²SCAN+U and on the same k-points, another state, with opposed spins and no net moment, has a gap that is 0.11 eV wider."]}, "run_times": {"this_property": ["r²SCAN single point with force-theorem magnetic anisotropy (9 atoms, 4×4×4 k-mesh, spin-polarised): 39 s on 4 vCPUs (Intel Xeon)."]}}